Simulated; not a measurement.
{"formula": "Mg4CuZn2", "space_group": "R-3m", "property": "orbital make-up of the electronic states", "method": {"name": "r²SCAN, with Löwdin's projections of the states", "program": "our DFT code", "known_error": "In our tests on 61 crystals, our DFT code and VASP agreed within 0.05 eV on a centre and 1 point on a share nine times in ten, but another choice of orbitals often changes a share by 10 to 60% of itself, and typically moves a centre by 0.1 eV, or by 0.3 for an early metal's d and 0.7 for a metal's p."}, "notes": ["Our DFT code projects the states on free atoms' orbitals, made orthogonal by Löwdin's method, and our own script averages over energy, so counts and shares are approximate.", "A shell's centre is the mean energy of the middle 80% of its filled states, over all its element's atoms, and its marks are the means around their 10% and 90% points. Its count includes its share of the bonds, so a formally empty shell has one too.", "In our tests against measurement (in arXiv:1505.05245 and arXiv:2007.11150), r²SCAN put the d states of Zn and Cd 1.6 to 3.2 eV too high.", "Energies are from the Fermi level, and states are counted down to −12 eV, or −17 for Zn 3d. A shell may have gaps between its marks, so its centre is a mean and needn't be a level. Weight in a distant band can pull a mark far out, and the centre too.", "Densities of states are of both spins, and are converged to about 5%, except beside narrow peaks and in dips. Those at the Fermi level are averaged over about 0.1 eV, so beside a steep edge they take in its tail."], "caution": "Some of these results are doubtful; see the notes after them.", "structure": {"cell": {"a": 4.511, "c": 21.965}, "sites": [["Mg", "6c", 0, 0, 0.1262], ["Mg", "6c", 0, 0, 0.3762], ["Cu", "3a", 0, 0, 0], ["Zn", "6c", 0, 0, 0.2528]], "relaxed_in": "r²SCAN", "starting_structure": "a calculated one from the Alexandria database"}, "values": {"filled_shells": {"Cu 3d": {"electrons_per_atom": 9.9, "centre_eV": -3.25, "lower_mark_eV": -3.7, "upper_mark_eV": -2.7}, "Zn 3d": {"electrons_per_atom": 10.0, "centre_eV": -7.71, "lower_mark_eV": -7.8, "upper_mark_eV": -7.6}}, "states_at_the_fermi_level_per_eV_per_atom": 0.32, "mean_states_per_eV_per_atom_in_ranges_from_the_fermi_level": {"−1.5 to 0 eV": 0.34, "−0.3 to 0 eV": 0.31, "0 to 0.3 eV": 0.32, "0 to 1.5 eV": 0.31}, "shares_at_the_fermi_level_percent": {"Cu 3d": 3, "the rest": 97}, "states_at_the_fermi_level_per_eV_per_atom_of_its_element": {"Cu 3d": 0.069, "Zn 3d": 0.003}}, "ground_state": {"method": "r²SCAN", "program": "our DFT code", "energy_above_hull_meV_per_atom": 99, "magnetic_order": "none"}, "notes_on_the_results": {"notes": ["Within 1.5 eV of the Fermi level the density of states, per eV and atom and averaged over about 0.1 eV, is highest (0.39) at −1.25 eV. Within 1.5 eV of the Fermi level it is lowest (0.27) at +0.70 eV.", "The rest of the states lies in shells that aren't named, such as most elements' outer s, or in no orbital, as between the atoms. At the Fermi level it is so large that the named shells are a poor description. Most metals' empty p shells aren't projected on, so their neighbours' counts and shares take in part of that weight."]}, "run_times": {"this_property": ["Our DFT code, r²SCAN single point with density of states (7 atoms, 9×9×9 k-mesh, 17×17×17 k-mesh for the density of states): 24 s on 16 vCPUs (Intel Xeon)."]}}